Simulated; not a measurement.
{"formula": "C13H9ClN2O2", "space_group": "P2_1", "property": "band gap", "method": {"name": "HSE06, without phonons or spin–orbit coupling, but for the values that name the coupling", "program": "dft", "known_error": ""}, "notes": ["Coordinates of k are in the reciprocal axes of the conventional cell."], "values": {"band_gap_eV": 2.84, "gap_type": "indirect", "valence_top_at": "zone-boundary point k = (0.5, 0.5, −0.5)", "conduction_bottom_at": "zone-boundary point k = (0.5, 0, −0.5)", "least_direct_gap_eV": 2.92, "least_direct_gap_at": "zone-boundary point k = (0.5, 0, 0)", "band_gap_with_spin_orbit_eV": 2.84}, "structure": {"cell": {"a": 3.698, "b": 5.716, "c": 25.142, "beta": 93.63}, "sites": [["C", "2a", 0.0412, 0, 0.1242], ["C", "2a", 0.0957, 0.9296, 0.1773], ["C", "2a", 0.1421, 0.856, 0.0833], ["C", "2a", 0.0841, 0.6077, 0.6464], ["C", "2a", 0.0977, 0.6775, 0.6994], ["C", "2a", 0.2522, 0.7115, 0.1891], ["C", "2a", 0.2224, 0.6712, 0.553], ["C", "2a", 0.2202, 0.7524, 0.6074], ["C", "2a", 0.2981, 0.6407, 0.0961], ["C", "2a", 0.2386, 0.9, 0.7131], ["C", "2a", 0.3548, 0.5664, 0.1488], ["C", "2a", 0.366, 0.9741, 0.6222], ["C", "2a", 0.3702, 0.0459, 0.6755], ["H", "2a", -0.0284, 0.4382, 0.635], ["H", "2a", 0.0833, 0.6681, 0.8849], ["H", "2a", 0.0986, 0.9096, 0.0421], ["H", "2a", 0.1016, 0.4977, 0.5445], ["H", "2a", 0.2885, 0.6585, 0.2303], ["H", "2a", 0.2396, 0.9529, 0.7544], ["H", "2a", 0.4778, 0.3979, 0.158], ["H", "2a", 0.5163, 0.5469, 0.4485], ["H", "2a", 0.5172, 0.7159, 0.3137], ["O", "2a", 0.3546, 0.7841, 0.5171], ["O", "2a", 0.4996, 0.62, 0.4128], ["N", "2a", -0.0281, 0.5198, 0.7367], ["N", "2a", 0.0204, 0.5868, 0.7845], ["Cl", "2a", 0.425, 0.4586, 0.0453]], "relaxed_in": "r²SCAN+rVV10", "starting_structure": "a measured one from the Crystallography Open Database"}, "ground_state": {"method": "r²SCAN+rVV10", "program": "dft", "energy_above_hull_meV_per_atom": 337, "band_gap_eV": 2.09, "magnetic_order": "none"}, "notes_on_the_results": {"notes": ["Spin–orbit coupling doesn't change the gap in r²SCAN on this structure, and so is taken not to change HSE06's.", "The remaining notes are on the crystal's structure and ground state.", "Its volume ends 7% smaller than in the measured structure from which it began. The calculation leaves out thermal and zero-point expansion."]}, "run_times": {"this_property": ["HSE06 single point with band energies (54 atoms, 24 k-points, bands at 5 k-points): 48 s on 32 vCPUs (Intel Xeon).", "r²SCAN single point, 2 runs (54 atoms): 13 s (24 k-points) and 20 s (80 k-points) on 16 vCPUs (Intel Xeon).", "r²SCAN single point with band energies, 3 runs (54 atoms, 24 k-points): from 9 s (bands at 10 k-points) to 37 s (bands at 55 k-points) on 16 vCPUs (Intel Xeon), summing to 71 s.", "r²SCAN+SOC single point with band energies (54 atoms, 24 k-points, with a search for the band edges over many further k-points): 4.4 min on 16 vCPUs (Intel Xeon).", "Together these used 2.1 vCPU-hours.", "Of these, the runs added for a study of the band edges with spin–orbit coupling (methods run: r²SCAN, r²SCAN+SOC) used 98 vCPU-minutes.", "A calculation may also rest on runs that weren't added for it."]}}